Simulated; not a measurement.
{"formula": "SrV0.5Ge0.5O3", "space_group": "Pm-3m", "property": "random alloy", "of": {"alloy": "SrV1-xGexO3", "x": 0.5}, "method": {"name": "r²SCAN+U (U = 1 eV on V) on a special quasirandom cell of 80 atoms, at 0 K and without the entropy of mixing; the gap is HSE06's without spin–orbit coupling, from that cell's highest filled level to its lowest empty one", "program": "The DFT code, and icet 4.0 for the arrangement", "known_error": "In our tests on seven magnetic oxides of Ti or V, HSE06's gap was 0.9 to 2.2 eV wider than the measured one."}, "notes": ["The gap is that of one small arrangement, whose outermost levels may lie on a few atoms, so it can differ in a larger cell.", "HSE06 can hold up the moments of an open d shell, and open a false gap in a compound that is really a metal, or make a real gap far too wide.", "r²SCAN+U can choose the wrong magnetic order for an end member, or give one to a crystal that really has none.", "The distances are means over each shared site's 6 nearest atoms.", "Our list of phases has no other structure of this formula, so none was compared."], "caution": "Some of these results are doubtful; see the notes after them.", "values": {"band_gap_eV": 2.16, "mixing_energy_meV_per_atom": -12.0, "interaction_parameter_eV_per_shared_site": -0.241, "formation_energy_eV_per_atom": -2.745, "net_spin_moment_μB_per_atom": 0.1, "mean_sizes_of_spin_moments_in_atomic_spheres_μB": {"V": 0.79}, "density_g_per_cm3": 5.82, "volume_Å3_per_atom": 11.26, "volume_above_vegards_law_percent": 0.8, "mean_nearest_neighbour_distances_Å": {"V–O": 1.93, "Ge–O": 1.9}}, "structure": {"cell": {"a": 3.833}, "sites": [["Sr", "1a", 0, 0, 0], [{"V": 0.5, "Ge": 0.5}, "1b", 0.5, 0.5, 0.5], ["O", "3c", 0, 0.5, 0.5]], "relaxed_in": "r²SCAN+U", "starting_structure": "one between the relaxed SrVO3 and SrGeO3, both begun in the structure of SrVO3, which is a measured one from the Crystallography Open Database"}, "ground_state": {"method": "r²SCAN+U", "program": "dft", "energy_above_hull_meV_per_atom": 45}, "notes_on_the_results": {"notes": ["By a learned potential, SrVO3 would distort in this structure and gain 10 meV per atom. Its energy and volume leave that out, while the alloy's cell was free to distort, so the mixing energy may be too low, and the departure from Vegard's law may be the distortion's.", "Among measured and predicted phases the hull is of Sr3V2O8 (R-3m), SrGeO3 (P-1), V2O3 (C2/c) and Ge, and lies 57 meV per atom below the end members in this structure, from which the mixing energy is taken.", "The cell's spins were started in the ferromagnetic order that was found for SrVO3, with its ions' orbitals filled as in the end members. No other start was tried, so a lower state may exist, and a real alloy's spins may be disordered. The mixing energy is taken from each end member's own lowest state, which for SrGeO3 has no moments.", "A U can give moments to a compound with one d electron that really has none, as it does the metal SrVO₃, and VO₂, whose ions really pair. An end member here has similarly small moments, so the alloy's values may share that doubt.", "The structure is the supercell's average, in SrVO3's symmetry, and the atoms lie up to 0.09 Å from its sites. A learned potential took the relaxation's first steps, and DFT finished it.", "The formation energy is relative to fcc Sr (ferromagnetic in r²SCAN, unlike the real metal; the moments lower it by about 8 meV per atom), diamond Ge, V's fitted energy and O₂'s fitted energy."]}, "run_times": {"this_property": ["r²SCAN+U single point, 15 runs: from 3 s (5 atoms, 500 k-points, light settings) to 40 s (10 atoms, 810 k-points, spin-polarised) on 4 vCPUs, summing to 1.9 min.", "r²SCAN+U single point, 2 runs (20 atoms, spin-polarised): 10 s (256 k-points, light settings) and 18 s (512 k-points) on 16 vCPUs (AMD EPYC).", "r²SCAN+U single point (80 atoms, 5×5×5 k-mesh, spin-polarised): 9.4 min on 32 vCPUs (AMD EPYC).", "r²SCAN+U search for the lowest filling of the orbitals, 2 runs (5 atoms, 54 k-points, spin-polarised, light settings): 1 to 19 s each on 4 vCPUs (Intel Xeon 6975P-C).", "r²SCAN+U relaxation, 2 runs (spin-polarised, 5 steps): 9 s (5 atoms, 686 k-points) and 21 s (10 atoms, 384 k-points) on 4 vCPUs (Intel Xeon 6975P-C).", "r²SCAN+U relaxation, 2 runs (spin-polarised): 33 s (20 atoms, 512 k-points, 6 steps) and 9.0 min (80 atoms, 48 k-points, 7 steps) on 16 vCPUs (AMD EPYC).", "r²SCAN+U single point, 3 runs (spin-polarised, light settings): from 4 s (5 atoms, 500 k-points) to 16 s (10 atoms, 250 k-points) on 4 vCPUs (Intel Xeon 6975P-C), summing to 28 s.", "r²SCAN+U relaxation (20 atoms, 196 k-points, spin-polarised, 6 steps): 50 s on 16 vCPUs (AMD EPYC).", "r²SCAN+U single point with band energies, 2 runs (5 atoms, 2,048 k-points, spin-polarised): 7 s (bands at 4 k-points) and 15 s (bands at 140 k-points) on 4 vCPUs (Intel Xeon).", "r²SCAN+U single point with band energies, 3 runs (80 atoms, 5×5×5 k-mesh, spin-polarised): from 11 min (bands at 60 k-points) to 13 min (bands at 119 k-points) on 32 vCPUs (AMD EPYC), summing to 37 min.", "The learned potential PET-MAD, first guess at the structure, which DFT may not use (5 atoms): 9 s on 4 vCPUs (AMD EPYC).", "r²SCAN single point, 3 runs (5 atoms): from 6 s (256 k-points, spin-polarised) to 6 s (686 k-points) on 4 vCPUs (AMD EPYC), summing to 18 s.", "r²SCAN relaxation, 3 runs (5 atoms): from 5 s (256 k-points, 2 steps) to 8 s (500 k-points, 6 steps) on 4 vCPUs (AMD EPYC), summing to 20 s.", "r²SCAN single point with band energies, 2 runs (5 atoms, 686 k-points): 5 s (bands at 4 k-points) and 7 s (bands at 85 k-points) on 4 vCPUs (AMD EPYC).", "The learned potential PET-OMat, relaxations of the shaken end members, with the choice of their supercell (80 atoms): 93 s on 4 vCPUs (AMD EPYC).", "icet and the learned potential PET-OMat, search for a special quasirandom structure, and its relaxation to start DFT from (80 atoms): 55 s on 4 vCPUs (AMD EPYC).", "r²SCAN+U relaxation, unconverged (80 atoms, 48 k-points, spin-polarised, 6 steps): 19 min on 16 vCPUs (AMD EPYC).", "HSE06 single point with band energies (80 atoms, 8 k-points, bands at 3 k-points, spin-polarised): 6.7 min on 32 vCPUs (AMD EPYC).", "Together these used 37 vCPU-hours.", "Its runs, timed or not, include those on its pure end members."]}}